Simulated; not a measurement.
{"formula": "In2TeO6", "space_group": "P321", "property": "point defect", "of": {"defect": "interstitial O"}, "method": {"name": "HSE06 supercell at one k-point, with the atoms held where r²SCAN left them after a search in PBEsol, and corrected for its size", "program": "VASP 6.6.1, with our DFT code for the band gap and the permittivities, and pydefect 0.10.1 for the correction"}, "notes": ["Charges from +2 to −2 were calculated, in a supercell of 81 atoms whose images lie 10.2 Å apart. There, at one mean-value k-point, away from Γ, VASP relaxed 16 defect structures with PBEsol, and then, with r²SCAN, the best at each charge that the defect held. A relaxation stops, often at its first step in the second functional, once it is predicted to gain under 4 meV more in the first or 8 meV in the second, and that gain is counted. One that runs out of steps may have up to 50 meV left. The size correction (after Kumagai and Oba) uses a static permittivity of 11.3 to 11.7 by axis.", "Each charge's spin was chosen at a k-point that splits degenerate levels, and in PBEsol unless another came close there, so a higher one may be the true one. Only its likeliest places were calculated, so a lower one may have been missed. Only the nearest neighbours are listed, so longer bonds may be left out.", "The remaining notes are on the crystal's structure and ground state.", "The gap of an oxide of Zn, Cd, In or tetravalent Sn in r²SCAN is often half the real one."], "caution": "Some of these results are doubtful; see the notes after them.", "structure": {"cell": {"a": 8.923, "c": 4.845}, "sites": [["In", "3e", 0.3698, 0, 0], ["In", "3f", 0.7065, 0, 0.5], ["Te", "1a", 0, 0, 0], ["Te", "2d", "1/3", "2/3", 0.4913], ["O", "6g", 0.0864, 0.2059, 0.2194], ["O", "6g", 0.1285, 0.5887, 0.2677], ["O", "6g", 0.2206, 0.46, 0.7148]], "relaxed_in": "r²SCAN", "starting_structure": "a calculated one from the Materials Project"}, "values": {"host_band_gap_eV": 3.09, "stable_charges": [2, 1, 0], "transition_levels": [{"charges": "+2/+1", "above_valence_band_eV": 0.8, "below_conduction_band_eV": 2.28}, {"charges": "+1/0", "above_valence_band_eV": 1.66, "below_conduction_band_eV": 1.43}]}, "ground_state": {"method": "r²SCAN", "program": "our DFT code", "energy_above_hull_meV_per_atom": 0, "magnetic_order": "none"}, "notes_on_the_results": {"notes": ["VASP then ran HSE06 on five of the defect's structures and on the perfect cell, with the atoms held. Those are the states that were stable in r²SCAN or might become so, and the hybrid hasn't tested any other charge. The valence-band top is the perfect cell's highest level, moved by r²SCAN's step from its k-point to the true top, and the gap of 3.1 eV is HSE06's by our DFT code. These values leave out spin–orbit coupling, which hardly changes the ground state's gap.", "As the Fermi level rises through the gap, the defect's charge goes from +2 to +1, then 0. (+2/+1) lies 0.80 eV above the valence-band top and 2.28 eV below the conduction-band bottom. (+1/0) lies 1.66 eV above the valence-band top and 1.43 eV below the conduction-band bottom. No negative state was found to be stable in the gap (though the crossing (0/−2) lies only 0.10 eV inside the conduction band).", "Counting from the valence-band top, the study from r²SCAN's energies, in the same gap, has (+2/+1) at 0.68 eV; (+1/0) at 1.66 eV; (0/−2) at 2.97 eV.", "At a charge of 0, it has 1 O at 1.51 Å. At a charge of +1, with one unpaired electron and 82% of the atoms' spin on two O, it has 1 O at 1.38 Å. At a charge of +2, it has 2 O at 1.46 to 1.50 Å.", "At a charge of +1, HSE06 leaves a force of 1.7 eV/Å, net of any in the perfect cell, on an atom, so that state might gain up to some tenths of an eV by relaxing.", "In the study in r²SCAN, the last hole at a charge of +2 is bound hardly more deeply, if at all, than one that traps itself in the perfect crystal, which gains 0.70 eV with its self-interaction avoided. So it may belong or pass to the host, and that charge may not be stable. HSE06 often makes so wide a gap too narrow, by a few tenths of an eV or, in the widest, by over 2 eV, so levels may lie further from one edge or both than is given, and one just inside the true gap may be missed.", "The remaining notes are on the crystal's structure and ground state.", "An estimate puts this formula's other structure higher. It rests on a stored DFT result in our DFT code's r²SCAN+rVV10, shifted by a fit to the scale of our DFT code's r²SCAN. Only the shift depends on a structure that a learned potential relaxed."], "on_the_method": {"known_error": "This sort of defect wasn't checked systematically, but donors' levels deeper than 0.1 eV were 0.3 eV from measured ones on average, and anion vacancies' 0.5 eV."}}, "run_times": {"this_property": ["Our DFT code, r²SCAN single point (27 atoms, 36 k-points): 20 s on 4 vCPUs (Intel Xeon 6975P-C).", "Our DFT code, HSE06 single point with band energies (27 atoms, 36 k-points, bands at 1 k-point): 66 s on 16 vCPUs (AMD EPYC).", "Our DFT code, r²SCAN single point with band energies (27 atoms, 72 k-points, bands at 4 k-points): 27 s on 4 vCPUs (Intel Xeon 6975P-C).", "Our DFT code, r²SCAN DFPT Γ-point phonons, permittivity and Born charges with their ground state (27 atoms, 45 k-points, further k-points of its own for the field's response): 2.2 min on 16 vCPUs (AMD EPYC).", "pydefect, finite-size charge corrections, 20 runs: 1 to 3 s each on 4 vCPUs, summing to 42 s.", "Its runs, timed or not, include those on the perfect crystal, and the semilocal search for the defect's structures."]}}